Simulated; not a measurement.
{"step": "Al(N(CH3)2)(acac)* → Al(N(CH3)2)* + acac*", "abbreviations": {"acac": "acetylacetonate, C5H7O2"}, "face": "RuAl(110)", "about": "Part of a network of reactions for the thermal atomic layer deposition of RuAl on itself. The slab was cut from the crystal at rev-vdW-DF2's lattice (a = 2.993 Å), and is 6.3 Å thick, with its lowest 50% of atoms held and Al and Ru outermost. In rev-vdW-DF2 its surface energy is 42% above that of the lowest face that was tried, (100), at chemical potentials midway between those of the film's equilibria with its two neighbouring solids. In rev-vdW-DF2's tests of this slab with Cl, CO and an adatom, a finer k-mesh than the energies' moved an energy of adsorption by up to 0.007 eV (0.4%), a wider cell (where the site was the same) by 0.01 eV (0.6%), and more held layers by 0.05 eV (2.7%), where the percentages are of those energies' mean size. The clean slab has no moment in rev-vdW-DF2, but r²SCAN+rVV10 has a magnetic state that is 1 meV an atom lower, which isn't used.", "method": "Plane-wave PAW DFT in our DFT code. rev-vdW-DF2 made the structures and vibrations, from starts that learned potentials proposed, and r²SCAN+rVV10, optB88-vdW and RPBE are single points on those structures. optB88-vdW is close kin to rev-vdW-DF2, so their agreement shows little, and RPBE has no dispersion, so it binds large fragments too weakly. A star marks what is adsorbed. Each fragment is alone in its cell on a clean face, where a film that grows is crowded and rough. Energies are electronic, with no zero-point energy unless they say so. The slab is Al56Ru56, with its lowest 56 atoms held, in a cell of 1.77 nm² by 25 Å, with a dipole correction. Its k-mesh is 2×2 shifted for structures and 3×3 shifted for energies, which are extrapolated from a Gaussian smearing of 0.2 eV. Each energy had a search for lower electronic states. rev-vdW-DF2's also tested for a magnet, and the other methods have spin only where it found one. Wavenumbers are with the slab held still, so by the reduced mass the stretch of a bond to one of its atoms is too low, by up to about half where that atom is much the lighter. Reactants and products are each at their lowest found, and apart, from runs that aren't among those timed here. Atoms count as bonded within 1.22 times the sum of their covalent radii plus 0.1 Å, and hollows of different stacking aren't told apart.", "search": "The learned potential PET-MAD began 32 scans, and refined the lowest. Another learned potential climbed from 32 copies of the lowest tops. DFT tried 4 of the lowest paths, and a lower one may exist. Moves between sites and conformers are taken to be faster than the step. One calculator jumped between all these structures, which is the likely cause of any warning on its trajectory's energy.", "known_errors": ["Against 15 barriers of small molecules on Ru, Rh, Ir and NiAl, derived from measurements (three are those of functionals that match molecular beams, one of them RPBE), the mean absolute error was 0.41 eV (46% of the mean size) in rev-vdW-DF2, 0.50 (55%) in r²SCAN+rVV10, 0.35 (39%) in optB88-vdW and 0.16 (18%) in RPBE. On average rev-vdW-DF2 put the 7 from the gas 0.56 eV (77%) too low, the 5 splittings on the surface 0.29 eV (31%) too low and the 3 recombinations 0.28 eV (22%) too high. In rev-vdW-DF2, 29 differences between them of over 0.2 eV (0.87 on average) were 58% off, and 86% had the right sign. So rev-vdW-DF2 missed our pass mark (0.2 eV and 25%, with differences under 50% off and 85% right in sign). RPBE met it. Trends between faces are barely tested. No measured case had a halogen, a precursor or a large ligand, or was on Mo or a silicide.", "In all 26 whole reactions that were checked against tabulated enthalpies (of metal halides, carbonyls and RuO₄), all four methods put the way from the gaseous precursor to the film too far uphill, by a mean 1.6 to 1.9 eV a molecule (47% to 57% of the mean size). Their spread doesn't show this error, and how it's shared among the steps is unknown.", "A random 162 steps were searched again on PET-MAD alone, about three times as hard and from another seed. In rev-vdW-DF2 its top was over 0.1 eV lower (about 14% of a typical barrier) in 24, and that much higher in 11. Only 10 of the lower ones were converged saddles that lead to the products, and those were at most 0.5 eV lower.", "As a test of the program alone, VASP made r²SCAN+rVV10 single points on the same structures for 1099 steps of smaller fragments without spin. Its barriers differed from our DFT code's by a mean 0.004 eV (0.6% of their mean size), and by at most 0.03."], "outcome": "The top is a saddle that was converged on DFT's forces, with a negative curvature along its mode. DFT relaxations from its two sides gave the structures before and after it. Those could stop at 0.05 eV/Å, so either may be a shelf and no true minimum. It's the highest point of a path of several stages, not all of which DFT followed.", "top_above_the_reactants_eV": {"rev-vdW-DF2": 1.03, "r²SCAN+rVV10": 1.13, "optB88-vdW": 1.18, "RPBE": 1.48, "range": "0.45 eV, 37% of their mean size (0.15 eV without RPBE)"}, "reaction_energy_eV": {"rev-vdW-DF2": 0.65, "r²SCAN+rVV10": 0.67, "optB88-vdW": 0.83, "RPBE": 0.95, "range": "0.30 eV, 39% of their mean size (0.18 eV without RPBE)", "signs": "agree"}, "rates": {"about": "By transition-state theory, at kT/h over the highest in free energy of the top and the two sides, with no tunnelling, diffusion or count of equivalent paths. Where two fragments meet, a constant is per site, and is to be multiplied by both coverages. The adsorbate's atoms vibrate harmonically on a rigid slab, with imaginary modes and those under 50 cm⁻¹ raised to that, which understates the entropy of what is loosely bound.", "°C": [200, 300, 400], "forward": {"rev-vdW-DF2_zero_point_change_to_the_top_eV": -0.09, "rev-vdW-DF2_prefactor_over_the_top_at_300_°C_per_s": "2.3e+12", "log10_rate_constant_per_s": {"rev-vdW-DF2": [2.3, 4.1, 5.4], "r²SCAN+rVV10": [1.2, 3.2, 4.6], "optB88-vdW": [0.7, 2.8, 4.3], "RPBE": [-2.5, 0.1, 2.0], "range": [4.8, 4.0, 3.4], "range_without_RPBE": [1.6, 1.3, 1.1]}}, "backward": {"rev-vdW-DF2_zero_point_change_to_the_top_eV": -0.02, "rev-vdW-DF2_prefactor_over_the_top_at_300_°C_per_s": "6.8e+12", "log10_rate_constant_per_s": {"rev-vdW-DF2": [9.0, 9.7, 10.2], "r²SCAN+rVV10": [8.1, 8.9, 9.6], "optB88-vdW": [9.3, 10.0, 10.4], "RPBE": [7.3, 8.3, 9.0], "range": [2.0, 1.7, 1.4], "range_without_RPBE": [1.2, 1.1, 0.8]}}}, "in_rev-vdW-DF2": {"apart": {"Al(N(CH3)2)(acac)*": "Al to 1 Al and 2 Ru; N to 1 Ru", "Al(N(CH3)2)*": "Al to 2 Al and 2 Ru", "acac*": "C to 1 Ru (×3); O to 1 Al; O to 1 Al and 1 Ru"}, "along_the_path": {"before": {"eV_against_the_top_on_the_structures_mesh": -0.38, "parting_Al1–O15_Å": 1.89, "bonded": "Al to 2 Al and 2 Ru; C to 1 Ru (×3); O to 2 Al and 1 Ru; O to 1 Al"}, "top": {"eV_against_the_top_on_the_structures_mesh": 0.0, "parting_Al1–O15_Å": 2.7, "bonded": "Al to 2 Al and 2 Ru; C to 1 Ru (×3); O to 1 Al and 1 Ru; O to 2 Al"}, "after": {"eV_against_the_top_on_the_structures_mesh": -0.33, "parting_Al1–O15_Å": 3.45, "bonded": "Al to 2 Al and 2 Ru; C to 1 Ru (×3); O to 1 Al and 1 Ru (×2)"}}, "at_the_top": {"bonds_to_the_slab_Å": {"Al1–Ru(s)": [2.44, 2.55], "Al1–Al(s)": [2.74, 2.87], "C6–Ru(s)": [2.14], "O7–Al(s)": [1.96], "O7–Ru(s)": [2.18], "C8–Ru(s)": [2.2], "C10–Ru(s)": [2.21], "O15–Al(s)": [1.97, 2.22]}, "own_bonds_Å": {"C2–C6": 1.51, "C6–O7": 1.38, "C6–C8": 1.47, "C8–C10": 1.43, "C10–C11": 1.51, "C10–O15": 1.42, "Al1–N20": 1.79, "C16–N20": 1.45, "N20–C21": 1.45}, "bader_charge_e": -0.73, "bader_charges_e": {"Al1": 1.79, "C2": 0.03, "C6": 0.43, "O7": -1.25, "C8": -0.12, "C10": 0.32, "C11": 0.04, "O15": -1.33, "C16": 0.36, "N20": -1.42, "C21": 0.36}, "work_function_eV": {"clean": 4.91, "with_it": 4.34}, "d_band_centre_of_the_bonded_atoms_when_clean_eV": -0.83, "largest_move_of_a_slab_atom_Å": 0.21, "wavenumbers_cm-1": "78i 31 37 51 101 120 129 131 165 168 181 202 222 231 237 238 246 253 277 290 346 367 373 426 440 490 551 627 648 756 799 862 927 973 989 997 1012 1056 1061 1074 1117 1153 1163 1218 1236 1259 1347 1352 1396 1401 1415 1417 1419 1419 1420 1425 1431 1447 1467 2853 2859 2885 2896 2907 2907 2971 2977 2978 2991 3019 3029 3032", "structure_Å": "Al1 0.00 0.00 1.89; C2 -1.47 4.82 3.11; H3 -1.33 4.24 4.05; H4 -0.53 5.32 2.86; H5 -2.24 5.59 3.30; C6 -1.89 3.90 2.01; O7 -0.88 3.12 1.48; C8 -3.22 3.26 2.10; H9 -3.93 3.82 2.72; C10 -3.51 1.86 2.01; C11 -4.45 1.23 3.00; H12 -5.29 1.90 3.22; H13 -3.90 1.03 3.94; H14 -4.86 0.27 2.65; O15 -2.49 0.98 1.55; C16 1.02 0.38 4.53; H17 1.47 -0.41 5.16; H18 1.82 0.84 3.93; H19 0.62 1.15 5.22; N20 -0.03 -0.15 3.67; C21 -1.12 -0.77 4.40; H22 -0.76 -1.62 5.02; H23 -1.88 -1.16 3.71; H24 -1.61 -0.05 5.08; Al(s) 1.05 -1.61 -0.06; Al(s) -1.39 1.79 0.14; Ru(s) 1.12 1.01 -0.02; Ru(s) -1.42 -0.88 -0.03; Ru(s) -1.57 4.56 -0.01; Ru(s) -4.04 2.85 0.10; Al(s) -3.88 0.20 0.02"}}, "notes": ["Whatever has over nine atoms other than H is in a wider cell than the rest. Each energy is taken against its own cell's clean slab."], "run_times": ["a search for a fragment's poses with the learned potential PET-MAD (136 atoms): 1,213 s on 16 vCPUs (AMD EPYC).", "a search for a step's saddles with the learned potential PET-MAD (136 atoms): 2,928 s on 16 vCPUs (AMD EPYC).", "rev-vdW-DF2 search for a saddle and its ends in our DFT code, with the learned potential PET-MAD choosing the steps, 2 runs (136 atoms): 743 to 10,729 s each on 16 vCPUs (AMD EPYC, Intel Xeon).", "rev-vdW-DF2 relaxation of a slab in our DFT code (112 atoms): 59 s on 16 vCPUs (Intel Xeon).", "rev-vdW-DF2 single point on a slab in our DFT code, with a search for lower electronic states, 3 runs (112 to 136 atoms): 43 to 1,091 s each on 16 vCPUs (AMD EPYC, Intel Xeon).", "r²SCAN+rVV10 single point on a slab in our DFT code, with a search for lower electronic states, 2 runs (112 to 136 atoms): 177 to 351 s each on 16 vCPUs (AMD EPYC, Intel Xeon).", "optB88-vdW single point on a slab in our DFT code, with a search for lower electronic states, 2 runs (112 to 136 atoms): 296 to 302 s each on 16 vCPUs (Intel Xeon).", "RPBE single point on a slab in our DFT code, with a search for lower electronic states, 2 runs (112 to 136 atoms): 69 to 341 s each on 16 vCPUs (AMD EPYC, Intel Xeon).", "searches for saddles and their ends with a learned potential, and not DFT (136 atoms): 29 s on one shared H100.", "rev-vdW-DF2 force constants of an adsorbate by finite differences in our DFT code, 4 runs (136 atoms): 1,328 to 3,309 s each on 16 vCPUs (Intel Xeon)."]}